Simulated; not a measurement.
{"formula": "K2LiVBr6", "space_group": "C2/m", "property": "relaxed structure and formation energy", "method": {"name": "r²SCAN+U+rVV10 (U = 1 eV on V)", "program": "dft", "known_error": "On oxides and halides with a U in our tests, it missed measured formation enthalpies by 0.03 eV per atom and volumes by 2% on average. Its competing phases and elements may have used any of our builds. Put on one zero, their energies agreed within 0.13 meV per atom in nine of ten, but about one magnetic run in fifty ended in another state."}, "notes": ["A learned potential took the relaxation's first steps, and DFT finished it. No distortion of lower symmetry was looked for, except any that an order of spins or orbitals brings, so the crystal may be unstable against one.", "The hull is built from a list of measured and predicted phases of these elements, in the same method. Most of those were relaxed by a learned potential and then loosely by DFT, which in a few left the potential's cell as it was.", "The energies of the metals with a U, and of O₂, F₂ and Cl₂, each have a shift that is fitted to measured formation enthalpies.", "A label such as Br1 counts that element's sites, in the structure's order.", "The formation energy is relative to bcc K, bcc Li, V's fitted energy and solid Br₂.", "Our list of phases has no other structure of this formula, so none was compared.", "Its gap is called direct or indirect in the zone of the magnetic cell, which is twice as large as the crystal's primitive cell and folds its bands.", "In our tests on five chlorides and bromides, the gap in r²SCAN with a U was up to 1.5 eV too narrow.", "r²SCAN+U+rVV10 can choose the wrong magnetic order, or give one to a crystal that really has none.", "With a U, an order of the d orbitals can distort a crystal far more than it really does."], "caution": "Some of these results are doubtful; see the notes after them.", "structure": {"cell": {"a": 12.354, "b": 7.257, "c": 6.465, "beta": 100.97}, "sites": [["K", "4i", 0.3319, 0, 0.2686], ["Li", "2a", 0, 0, 0], ["V", "2c", 0, 0, 0.5], ["Br", "4i", 0.1684, 0, 0.8029], ["Br", "8j", 0.0854, 0.2453, 0.3004]], "relaxed_in": "r²SCAN+U+rVV10 (U = 1 eV on V)", "before_relaxation": {"source": "a calculated one, made by putting other elements into a structure from the Materials Project or the Crystallography Open Database and relaxing it with the learned potential PET-OMat", "space_group": "P-3m1", "cell": {"a": 7.461, "c": 6.487}, "sites": [["K", "2d", "1/3", "2/3", 0.3113], ["Li", "1a", 0, 0, 0], ["V", "1b", 0, 0, 0.5], ["Br", "6i", 0.1606, 0.8394, 0.7321]]}}, "values": {"formation_energy_eV_per_atom": -1.569, "energy_above_hull_meV_per_atom": 0, "band_gap_eV": 1.49, "gap_is_direct": false, "least_direct_gap_eV": 1.55, "density_g_per_cm3": 3.59, "volume_Å3_per_atom": 28.45, "magnetic_order": "antiferromagnetic", "kind_of_order_is_decided_in_this_method": true, "net_moment_μB_per_formula_unit": 0.0, "dimensions_of_bonding": 3, "is_polar": false, "nearest_neighbours_Å": {"V–Br": 2.54, "Li–Br": 2.64, "K–Br": 3.29}, "neighbours": {"K": "9 Br at 3.29 to 3.66 Å [3 more Br at 4.32 to 4.41 Å]", "Li": "6 Br (2 at 2.64 and 4 at 2.70 Å) [LiBr₆ octahedron, angles 83 to 97°]", "V": "6 Br (4 at 2.54 and 2 at 2.57 Å) [VBr₆ octahedron]", "Br1": "1 V at 2.57 Å, 1 Li at 2.64 Å and 3 K (1 at 3.29 and 2 at 3.66 Å)", "Br2": "1 V at 2.54 Å, 1 Li at 2.70 Å and 3 K (1 at 3.34, 1 at 3.57 and 1 at 3.61 Å)"}, "shortest_distances_of_other_pairs_Å": {"Li–V": 3.23}, "lowest_mixture_of_other_formulas": [{"formula": "K3V2Br9", "space_group": "P6_3/m", "share_of_atoms": 0.467, "formation_energy_eV_per_atom": -1.456, "structure_is_by_analogy": true}, {"formula": "K3VBr6", "space_group": "R-3c", "share_of_atoms": 0.333, "formation_energy_eV_per_atom": -1.616, "structure_is_by_analogy": true}, {"formula": "LiBr", "space_group": "Fm-3m", "share_of_atoms": 0.2, "formation_energy_eV_per_atom": -1.736, "structure_is_from": "the Materials Project"}], "energy_above_that_mixture_meV_per_atom": -3}, "notes_on_the_results": {"notes": ["The crystal's relaxation began in space group P-3m1 with 10 atoms in the primitive cell, and didn't keep that symmetry.", "Through its 6 Br, Li shares faces with 2 V. Through its 6 Br, V shares faces with 2 Li. That count leaves out K.", "Occupations of the d shells' natural orbitals, out of 1 for each spin, with U = 1 eV on V: V, majority 1.00 × 2, 0.34, 0.29, 0.13 and minority 0.25, 0.23, 0.08, 0.07, 0.06.", "The electrons with a U may settle in several states, and this is the lowest that a search found in this cell. The orbitals with a U have less symmetry than the starting structure, and the atoms were free to follow."]}, "run_times": {"relaxation_and_ground_state": ["r²SCAN+U+rVV10 single point (10 atoms, 36 k-points, spin-polarised): 30 s on 4 vCPUs (AMD EPYC).", "r²SCAN+U+rVV10 search for the lowest filling of the orbitals, 3 runs (spin-polarised, light settings): from 21 s (20 atoms, 4 k-points) to 2.1 min (10 atoms, 8 k-points) on 4 vCPUs, summing to 4.4 min.", "r²SCAN+U+rVV10 single point, 13 runs (10 atoms): from 10 s (48 k-points, light settings) to 24 s (48 k-points, spin-polarised) on 4 vCPUs, summing to 3.4 min.", "r²SCAN+U+rVV10 single point, 15 runs (spin-polarised): from 8 s (20 atoms, 24 k-points, light settings) to 27 s (20 atoms, 72 k-points) on 16 vCPUs (AMD EPYC), summing to 3.1 min.", "r²SCAN+U+rVV10 relaxation, 4 runs (10 atoms, spin-polarised): from 8 s (48 k-points, 2 steps) to 29 s (48 k-points, 8 steps) on 16 vCPUs (AMD EPYC), summing to 70 s.", "r²SCAN+U+rVV10 single point with band energies, 2 runs (20 atoms, 72 k-points, spin-polarised): 19 s (bands at 30 k-points) and 26 s (bands at 54 k-points) on 16 vCPUs (AMD EPYC).", "Together these used 1.9 vCPU-hours."]}}